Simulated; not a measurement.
{"subject": "A step of wet etching: the Si–Si bond of SiF–Si at a corner of a ten-atom cage cut from silicon and capped with H, as on a (111) face, attacked in water by H₂O₂ with HF, as an oxidant, with 3 further water molecules", "context": "The cluster is a free molecule that stands for one site of silicon, with no lattice to hold it. The etchant is met in mixtures of HF and H₂O₂. Clusters and etchants are crossed systematically, so this needn't be a workable etch, and one step's rate isn't a film's etch rate.", "cluster_smiles": "F[Si:1]12[SiH2][SiH]3[SiH2][SiH]([SiH2][SiH]([SiH2]3)[SiH2:2]1)[SiH2]2", "etchant_smiles": "[OH:3][OH:4].F", "numbered_atoms": "1 is the centre, 2 leaves it, and 3 or an atom like it attacks, and parts from 4. Protons on N, O, S and halogens are free to move, so the names are of the starting forms.", "total_charge": 0, "method": {"search": "A learned potential (OrbMol-v2), with a correction for the solvent that we fitted to DFT, searched at random for the complexes, intermediates and saddles, with protons passing directly or by way of the other molecules. It kept only paths on which the named etchant breaks the named bond, though a water may bind the centre too, and which leave the cluster's other bonds whole. So an attack by another of the molecules, on another bond or on a capping group may be faster. Most of that search ran on a quicker network that we taught to copy the potential, which then refined the lowest. All structures are closed shells, so no path by way of radicals, or of the solid's own electrons and holes, was searched.", "structures_and_vibrations": "B3LYP-D4 in PySCF, in a C-PCM continuum of water with SMD's radii (but at least 2 Å for metals), then converged the lowest candidates, followed each saddle downhill to both its ends by relaxations in short steps, and gave the vibrations, by differences of its forces. Its basis is def2-SVP on H to F, and def2-TZVP on heavier atoms without the main groups' f functions, with diffuse functions on N, chalcogens and halogens. Every structure, vibration and energy here is from DFT or beyond. ", "energies": "Final energies are single points by PySCF, in the def2-TZVPD basis with density fitting, in SMD's continuum of water at 25 °C, with SMD18's radii for Br and I and at least 2 Å for each metal. Elements past Kr have def2's scalar-relativistic core potentials, and there is no other relativity, no spin–orbit coupling and no counterpoise correction. The second continuum is C-PCM, with 1.2 times the van der Waals radii (1.32 Å for H, and at least 2.4 Å for metals) and no surface tensions. The values in a vacuum are on the same structures. There most ions with two or more negative charges don't bind their last electrons, which only the basis holds in. CCSD(T) is a composite estimate of its basis limit in a vacuum, with ωB97M-V's solvation energy added: Hartree–Fock in quadruple zeta, MP2's correlation extrapolated from triple and quadruple zeta (both by PySCF), and Psi4's DLPNO-CCSD(T) less its local MP2 in triple zeta, with its normal cut-offs, but for a tight one on pairs and looser ones on triples. The bases are jun-cc-pV(n+d)Z for H, B to F and Al to Cl, cc-pwCVnZ for the d block, and aug-cc-pwCVnZ less its highest diffuse shell for the heavier p block, with core potentials from Cu on. The d block's outer cores and the heavier p block's d shells are correlated, and other cores are frozen. On 14 small reactions of ours, the local approximation was 0.014 eV (0.6% of their mean size) from canonical CCSD(T) on average, and at most 0.04 eV (3%), and bound every complex a little too weakly.", "charges_and_bond_orders": "Charges, Wiberg's bond orders (both in intrinsic atomic orbitals) and frontier levels are ωB97M-V's in SMD. Atoms are numbered by their lines in that point's own structure, and angles are in degrees.", "free_energies": "A free energy adds to each method's energy the zero-point and thermal terms of a rigid rotor and harmonic oscillator, with Grimme's free-rotor entropy for soft modes, at 1 mol/L. Each state is the lowest arrangement that was found for it, with no symmetry number or entropy of conformers, so values are for one bond. Changes of conformer and of hydrogen bonds, the moves of protons away from an intermediate's centre or within the reactants' and products' complexes, and a metal's uptake of water are all taken to be fast.", "barriers_and_rates": "The barrier is the largest rise in free energy along the path, from the separate reactants, their complex, or any intermediate that is reached before that rise's top. B3LYP-D4, with estimated thermal terms, judges which minima off the path are so reached. But where such a minimum seemed deep enough to raise the barrier, and its way in lay within about 30 kJ/mol of that top, ωB97M-V at 25 °C settles it for all methods. Every method's barrier is along the path that is lowest by ωB97M-V, which needn't be its own lowest. Rates are Eyring's, with no tunnelling or recrossing. The continuum is that of pure water at 25 °C at every temperature, which is a rough stand-in for a hot or concentrated bath, and its own entropy is counted in the energy. Bringing molecules together costs a gas's entropy here, so a barrier from the separate reactants probably grows too fast with temperature, by roughly 15 kJ/mol in 100 K, and these rates give no reliable activation energy."}, "known_errors": "These calculations missed their check against measurements, in every method. On 31 measured rates of molecules in water, ωB97M-V's barriers are 13 kJ/mol (17%) off on average, which is over a hundredfold in rate. It orders 49 of 53 clearly different pairs of molecules' rates rightly, but its differences are about as far off as the measured ones are large. Against 19 etch rates of Si, Ge and their compounds, each taken as one site's barrier, it's 27 kJ/mol (30%) off, and orders only 16 of 21 clear pairs rightly, so it doesn't predict selectivities. Its 22 activation energies are 30 kJ/mol (51%) too low on average. No molecule tested an oxidation, fluoride's attack on Si, or any bond of Si or Ge but Si–O, and nothing tested HfO₂, ZrO₂, a low-k film or any III–V compound but AlN. For Si–Si and Si–H bonds, ωB97M-V's barriers are 4 kJ/mol (5%) off on average against five etch rates of silicon, in baths with no oxidant. In our oxidations by peroxides, ωB97M-V is on average 14 kJ/mol (about 12% of the barrier) above CCSD(T) at 100 highest saddles whose O–O is over 1.7 Å, by up to 49, but on average level with it at 292 shorter ones. So a barrier with a long O–O is probably too high, and its choice between two mechanisms with unlike O–O lengths is unreliable. The products' complex is the lowest oxidised form that was found, which may lie further steps beyond the last saddle. In our own tests, three new searches in place of the one, with an earlier and less thorough way of following them up, moved 102 barriers by 4 kJ/mol (6%) on average, 13 of them by over 10, and by at most 26. Converging and vibrating the structures again in a triple-zeta basis on every atom moved 21 smaller cases' barriers by 1.2 kJ/mol (1.4%) on average, and by at most 4. The forces leave out the grid's response. Adding it, on a finer grid, moved 34 structures' free energies by 0.3 kJ/mol on average (0.4% of a typical barrier), and by at most 3.", "separate_reactants": {"about": "The zero of every level is the cluster alone at 1 mol/L, and the etchant together with its waters at 1 mol/L, each in the continuum. That leaves out the coming together of HF and H₂O₂ from a dilute bath, whose free energy is +10 kJ/mol by ωB97M-V at 1 mol/L, from three waters round each.", "cluster": {"centre": "Si2", "centre's_charge": 0.58, "centre's_neighbours": [{"atoms": "Si2–Si10", "group": "SiH₂(Si), which leaves", "length_ang": 2.349, "bond_order": 0.96, "charge": 0.2}, {"atoms": "Si2–F1", "group": "F", "length_ang": 1.654, "bond_order": 0.59, "charge": -0.59, "hydrogen_bonds_accepted": 0, "angle_from_the_leaving_atom": 108}, {"atoms": "Si2–Si3", "group": "SiH₂(Si)", "length_ang": 2.35, "bond_order": 0.96, "charge": 0.2, "angle_from_the_leaving_atom": 110}, {"atoms": "Si2–Si11", "group": "SiH₂(Si)", "length_ang": 2.35, "bond_order": 0.96, "charge": 0.2, "angle_from_the_leaving_atom": 110}], "highest_filled_eV": -9.364, "lowest_empty_eV": -0.008}, "etchant_with_its_waters": {"molecules": "H₂O₂ + HF + 3 H₂O", "highest_filled_eV": -10.851}}, "mechanism": "oxidation in several steps", "lowest_path_found": [{"point": "the reactants' complex", "molecules": "Si₁₀H₁₅F + H₂O₂ + HF + 3 H₂O", "free_energy_at_25_C_kJ_per_mol": {"ωB97M-V": 22.6, "PBE0-D3(BJ)": 19.9, "r²SCAN-D4": 23.6, "LC-ωPBE-D3(BJ)": 20.2, "ωB97M-V in C-PCM": 31.0}, "energy_without_thermal_terms_by_ωB97M-V_kJ_per_mol": -22.3, "centre": "Si2", "centre's_charge": 0.55, "centre's_neighbours": [{"atoms": "Si2–Si10", "group": "SiH₂(Si), which leaves", "length_ang": 2.349, "bond_order": 0.97, "charge": 0.22}, {"atoms": "Si2–F1", "group": "F", "length_ang": 1.667, "bond_order": 0.58, "charge": -0.57, "hydrogen_bonds_accepted": 1, "angle_from_the_leaving_atom": 108}, {"atoms": "Si2–Si3", "group": "SiH₂(Si)", "length_ang": 2.348, "bond_order": 0.97, "charge": 0.21, "angle_from_the_leaving_atom": 110}, {"atoms": "Si2–Si11", "group": "SiH₂(Si)", "length_ang": 2.348, "bond_order": 0.97, "charge": 0.2, "angle_from_the_leaving_atom": 110}], "imaginary_modes_counted_as_real_per_cm": ["22i"]}, {"point": "saddle 1", "what": "Between the two ends of its descents, Si2–O12 forms and H38 moves from O12 to O16.", "unstable_mode_per_cm": "189i", "that_mode_mostly_changes": ["O12–H38", "O16–H38", "Si2–O12"], "free_energy_at_25_C_kJ_per_mol": {"ωB97M-V": 74.5, "PBE0-D3(BJ)": 73.0, "r²SCAN-D4": 63.6, "LC-ωPBE-D3(BJ)": 77.2, "ωB97M-V in C-PCM": 89.1}, "energy_without_thermal_terms_by_ωB97M-V_kJ_per_mol": 22.2, "centre": "Si2", "centre's_charge": 0.72, "centre's_neighbours": [{"atoms": "Si2–Si10", "group": "SiH₂(Si), which leaves", "length_ang": 2.355, "bond_order": 0.94, "charge": 0.18}, {"atoms": "Si2–F1", "group": "F", "length_ang": 1.67, "bond_order": 0.56, "charge": -0.6, "hydrogen_bonds_accepted": 0, "angle_from_the_leaving_atom": 120}, {"atoms": "Si2–Si3", "group": "SiH₂(Si)", "length_ang": 2.438, "bond_order": 0.82, "charge": 0.09, "angle_from_the_leaving_atom": 98}, {"atoms": "Si2–Si11", "group": "SiH₂(Si)", "length_ang": 2.36, "bond_order": 0.93, "charge": 0.16, "angle_from_the_leaving_atom": 120}, {"atoms": "Si2–O12", "group": "O(O)", "length_ang": 2.069, "bond_order": 0.29, "charge": -0.46, "hydrogen_bonds_accepted": 2, "angle_from_the_leaving_atom": 88}], "other_changing_bonds": [{"atoms": "O12–H38", "length_ang": 1.331, "bond_order": 0.31}, {"atoms": "O16–H38", "length_ang": 1.113, "bond_order": 0.52}]}, {"point": "intermediate 1", "what": "an adduct", "molecules": "Si₁₀H₁₆O₂F⁻ + HF + H₃O⁺ + 2 H₂O", "free_energy_at_25_C_kJ_per_mol": {"ωB97M-V": 71.1, "PBE0-D3(BJ)": 68.0, "r²SCAN-D4": 53.2, "LC-ωPBE-D3(BJ)": 80.8, "ωB97M-V in C-PCM": 84.8}, "energy_without_thermal_terms_by_ωB97M-V_kJ_per_mol": 23.5, "centre": "Si2", "centre's_charge": 0.77, "centre's_neighbours": [{"atoms": "Si2–Si10", "group": "SiH₂(Si), which leaves", "length_ang": 2.486, "bond_order": 0.75, "charge": 0.08}, {"atoms": "Si2–F1", "group": "F", "length_ang": 1.772, "bond_order": 0.39, "charge": -0.61, "hydrogen_bonds_accepted": 1, "angle_from_the_leaving_atom": 167}, {"atoms": "Si2–Si3", "group": "SiH₂(Si)", "length_ang": 2.365, "bond_order": 0.92, "charge": 0.16, "angle_from_the_leaving_atom": 97}, {"atoms": "Si2–Si11", "group": "SiH₂(Si)", "length_ang": 2.36, "bond_order": 0.93, "charge": 0.18, "angle_from_the_leaving_atom": 94}, {"atoms": "Si2–O12", "group": "O(O)", "length_ang": 1.768, "bond_order": 0.59, "charge": -0.51, "hydrogen_bonds_accepted": 1, "angle_from_the_leaving_atom": 77}], "imaginary_modes_counted_as_real_per_cm": ["105i", "15i"]}, {"point": "saddle 2", "what": "Between the two ends of its descents, Si10–O12 forms, Si2–Si10 breaks, O12–O13 breaks and H39 moves from O16 to O13.", "unstable_mode_per_cm": "316i", "that_mode_mostly_changes": ["O12–O13", "Si10–O12"], "free_energy_at_25_C_kJ_per_mol": {"ωB97M-V": 84.8, "PBE0-D3(BJ)": 74.3, "r²SCAN-D4": 46.4, "LC-ωPBE-D3(BJ)": 101.5, "ωB97M-V in C-PCM": 99.3}, "energy_without_thermal_terms_by_ωB97M-V_kJ_per_mol": 26.9, "centre": "Si2", "centre's_charge": 0.78, "centre's_neighbours": [{"atoms": "Si2–Si10", "group": "SiH₂(Si), which leaves", "length_ang": 2.499, "bond_order": 0.69, "charge": 0.12}, {"atoms": "Si2–F1", "group": "F", "length_ang": 1.767, "bond_order": 0.4, "charge": -0.61, "hydrogen_bonds_accepted": 1, "angle_from_the_leaving_atom": 163}, {"atoms": "Si2–Si3", "group": "SiH₂(Si)", "length_ang": 2.356, "bond_order": 0.93, "charge": 0.16, "angle_from_the_leaving_atom": 97}, {"atoms": "Si2–Si11", "group": "SiH₂(Si)", "length_ang": 2.368, "bond_order": 0.92, "charge": 0.17, "angle_from_the_leaving_atom": 93}, {"atoms": "Si2–O12", "group": "O(O)", "length_ang": 1.747, "bond_order": 0.62, "charge": -0.53, "hydrogen_bonds_accepted": 1, "angle_from_the_leaving_atom": 73}], "other_changing_bonds": [{"atoms": "Si10–O12", "length_ang": 2.604, "bond_order": 0.11}, {"atoms": "O12–O13", "length_ang": 1.58, "bond_order": 0.85}, {"atoms": "O13–H39", "length_ang": 1.556, "bond_order": 0.17}, {"atoms": "O16–H39", "length_ang": 1.028, "bond_order": 0.65}]}, {"point": "the products' complex", "molecules": "Si₁₀H₁₅OF + HF + 4 H₂O", "free_energy_at_25_C_kJ_per_mol": {"ωB97M-V": -480.4, "PBE0-D3(BJ)": -457.5, "r²SCAN-D4": -469.3, "LC-ωPBE-D3(BJ)": -472.1, "ωB97M-V in C-PCM": -477.9}, "energy_without_thermal_terms_by_ωB97M-V_kJ_per_mol": -532.5, "centre": "Si2", "centre's_charge": 1.11, "centre's_neighbours": [{"atoms": "Si2–Si10", "group": "SiH₂(O)(Si), which leaves", "length_ang": 3.156, "bond_order": 0, "charge": 0.85}, {"atoms": "Si2–F1", "group": "F", "length_ang": 1.643, "bond_order": 0.6, "charge": -0.57, "hydrogen_bonds_accepted": 1}, {"atoms": "Si2–Si3", "group": "SiH₂(Si)", "length_ang": 2.357, "bond_order": 0.93, "charge": 0.17}, {"atoms": "Si2–Si11", "group": "SiH₂(Si)", "length_ang": 2.344, "bond_order": 0.94, "charge": 0.17}, {"atoms": "Si2–O13", "group": "O(Si)", "length_ang": 1.648, "bond_order": 0.74, "charge": -0.99, "hydrogen_bonds_accepted": 1}], "imaginary_modes_counted_as_real_per_cm": ["13i"]}], "barrier": {"at_25_C_kJ_per_mol": {"ωB97M-V": 84.8, "PBE0-D3(BJ)": 74.3, "r²SCAN-D4": 63.6, "LC-ωPBE-D3(BJ)": 101.5, "ωB97M-V in C-PCM": 99.3}, "range_over_the_methods_kJ_per_mol": 37.9, "that_range_as_percent_of_ωB97M-V's_barrier": 45, "by_ωB97M-V_it_runs": "from the separate reactants to saddle 2", "its_parts_by_ωB97M-V_kJ_per_mol": {"energy_in_a_vacuum": 23.3, "the_continuum": 3.6, "zero_point_energy": -0.1, "thermal_enthalpy": -1.2, "minus_T_times_entropy": 59.1}, "the_same_rise_by_the_structures'_B3LYP-D4_kJ_per_mol": 84.7}, "rates": [{"celsius": 25, "barrier_by_ωB97M-V_kJ_per_mol": 84.8, "log10_of_the_rate_per_second_with_1_mol_per_L_of_etchant_with_its_parts_together": {"ωB97M-V": -2.1, "PBE0-D3(BJ)": -0.2, "r²SCAN-D4": 1.6, "LC-ωPBE-D3(BJ)": -5.0, "ωB97M-V in C-PCM": -4.6}}, {"celsius": 80, "barrier_by_ωB97M-V_kJ_per_mol": 96.1, "log10_of_the_rate_per_second_with_1_mol_per_L_of_etchant_with_its_parts_together": {"ωB97M-V": -1.4, "PBE0-D3(BJ)": 0.2, "r²SCAN-D4": 1.9, "LC-ωPBE-D3(BJ)": -3.8, "ωB97M-V in C-PCM": -3.5}}], "net_reaction": {"about": "That bond's reaction with the neutral reagent, between separate molecules in the continuum with no explicit water, each at 1 mol/L but for water, which is pure. The path's own products may differ from these, as by taking up water. Against eight measured equilibria, ωB97M-V's net reactions are 28 kJ/mol (109%) too favourable for the four in which HF replaces a borate's OH, and 6 (47%) off on average for the rest.", "smiles": "F[Si]12[SiH2][SiH]3[SiH2][SiH]([SiH2][SiH]([SiH2]3)[SiH2]1)[SiH2]2 + OO >> F[Si]12O[SiH2][SiH]3[SiH2][SiH]([SiH2][SiH]([SiH2]3)[SiH2]1)[SiH2]2 + O", "free_energy_at_25_C_kJ_per_mol": {"ωB97M-V": -499.6, "PBE0-D3(BJ)": -473.5, "r²SCAN-D4": -488.8, "LC-ωPBE-D3(BJ)": -488.4, "CCSD(T)": -505.9, "ωB97M-V in C-PCM": -501.8}, "energy_without_thermal_terms_by_ωB97M-V_kJ_per_mol": -514.2}, "other_saddles_or_held_points": {"about": "These are the structures' own B3LYP-D4 energies, with no thermal terms, above the reactants' complex. None is on the paths above.", "list": [{"between": ["the reactants' complex", "the products' complex"], "is_a_saddle": true, "energy_kJ_per_mol": 82.0, "changing_bonds_ang": ["Si–Si 2.47", "Si–O 2.55", "O–O 1.67", "O–H 1.41", "F–H 1.02", "O–H 1.46", "O–H 1.05"]}]}, "starts_in_the_search": 9321, "doubts": ["Some of these results are doubtful; see the notes after them."], "series": ["A bond at a corner of a ten-atom cage cut from silicon and capped with H, as on a (111) face, in which what changes is the centre's groups", "Si–Si bonds of a centre with F in cages cut from silicon, in which what changes is the site", "SiF–Si at a corner of a ten-atom cage cut from silicon and capped with H, as on a (111) face with each etchant"], "structures_ang": {"the separate cluster": ["F 1.876 -2.134 2.765", "Si 1.092 -1.247 1.609", "Si -1.159 -1.917 1.536", "Si -2.263 -0.641 -0.101", "Si -1.252 -1.003 -2.188", "Si 1.004 -0.361 -2.099", "Si 1.149 1.914 -1.541", "Si 0.135 2.288 0.543", "Si -2.117 1.635 0.453", "Si 1.247 1.026 2.183", "Si 2.115 -1.638 -0.469", "H -1.791 -1.705 2.868", "H -1.241 -3.365 1.202", "H -3.694 -1.060 -0.152", "H -1.957 -0.202 -3.227", "H -1.356 -2.441 -2.560", "H 1.651 -0.600 -3.421", "H 0.465 2.729 -2.583", "H 2.577 2.332 -1.489", "H 0.230 3.733 0.900", "H -2.766 1.877 1.772", "H -2.832 2.444 -0.571", "H 0.624 1.248 3.517", "H 2.680 1.425 2.260", "H 2.031 -3.086 -0.804", "H 3.552 -1.252 -0.402"], "the reactants' complex": ["F 0.070 1.122 -2.458", "Si 0.806 0.381 -1.160", "Si 0.455 -1.932 -1.356", "Si 1.474 -2.988 0.478", "Si 0.556 -2.165 2.475", "Si 0.919 0.149 2.628", "Si 3.223 0.591 2.575", "Si 4.139 -0.220 0.572", "Si 3.778 -2.536 0.428", "Si 3.105 0.856 -1.244", "Si -0.135 1.221 0.821", "O -2.360 3.795 -0.969", "O -3.122 3.853 -2.193", "F -4.181 2.485 0.529", "O -3.274 -1.613 0.600", "O -2.688 1.259 -2.933", "O -4.205 0.510 -0.791", "H -1.005 -2.222 -1.388", "H 1.056 -2.415 -2.630", "H 1.243 -4.458 0.378", "H 1.187 -2.853 3.635", "H -0.907 -2.443 2.509", "H 0.333 0.666 3.898", "H 3.886 -0.074 3.731", "H 3.461 2.056 2.684", "H 5.602 0.067 0.528", "H 4.444 -3.213 1.575", "H 4.369 -3.064 -0.832", "H 3.667 0.364 -2.531", "H 3.316 2.327 -1.164", "H 0.085 2.690 0.894", "H -1.594 0.949 0.844", "H -3.001 3.387 -0.338", "H -2.982 2.946 -2.569", "H -4.194 1.586 -0.039", "H -2.684 -1.341 1.321", "H -2.730 -2.203 0.054", "H -1.724 1.118 -2.873", "H -2.947 0.947 -3.814", "H -3.820 -0.266 -0.302", "H -3.623 0.681 -1.573"], "saddle 1": ["F -2.228 -1.027 -1.738", "Si -0.808 -0.672 -0.933", "Si 0.113 0.218 -3.007", "Si 2.304 1.075 -2.945", "Si 2.432 2.803 -1.367", "Si 1.547 2.001 0.649", "Si 2.799 0.183 1.438", "Si 2.926 -1.481 -0.211", "Si 3.773 -0.594 -2.208", "Si 0.782 -2.373 -0.583", "Si -0.681 1.340 0.293", "O -1.848 -1.431 0.688", "O -2.316 -2.787 0.460", "F -2.751 -0.007 3.989", "O -4.498 1.611 0.057", "O -3.874 -0.402 1.582", "O -0.864 -1.288 3.215", "H -0.749 1.317 -3.548", "H 0.115 -0.833 -4.075", "H 2.746 1.580 -4.280", "H 3.841 3.248 -1.178", "H 1.640 3.986 -1.808", "H 1.548 3.085 1.677", "H 2.141 -0.373 2.657", "H 4.165 0.631 1.830", "H 3.812 -2.581 0.274", "H 3.882 -1.687 -3.216", "H 5.141 -0.043 -1.993", "H 0.850 -3.238 -1.796", "H 0.472 -3.266 0.570", "H -1.370 1.316 1.612", "H -1.349 2.394 -0.524", "H -1.082 -1.390 2.251", "H -1.768 -3.303 1.079", "H -3.613 -0.115 2.492", "H -4.066 2.442 0.312", "H -4.161 1.424 -0.835", "H -2.957 -0.849 1.138", "H -4.116 0.418 1.035", "H -1.910 -0.528 3.701", "H -0.022 -0.805 3.247"], "intermediate 1": ["F -1.873 -0.390 2.079", "Si -1.190 -0.088 0.472", "Si 1.002 -0.110 1.362", "Si 2.448 -1.596 0.258", "Si 1.409 -3.683 0.004", "Si -0.481 -3.490 -1.371", "Si 0.163 -2.585 -3.435", "Si 0.989 -0.430 -3.034", "Si 2.983 -0.683 -1.833", "Si -0.593 0.785 -1.777", "Si -2.095 -2.093 -0.381", "O -2.098 1.426 0.368", "O -3.175 1.714 1.358", "F -0.626 3.255 3.504", "O -1.553 1.177 4.176", "O -0.815 3.602 0.979", "O 1.507 3.836 -0.055", "H 1.032 -0.441 2.817", "H 1.604 1.251 1.239", "H 3.689 -1.762 1.073", "H 1.015 -4.210 1.342", "H 2.364 -4.660 -0.593", "H -1.078 -4.845 -1.571", "H -1.019 -2.534 -4.343", "H 1.190 -3.448 -4.085", "H 1.276 0.242 -4.339", "H 3.647 0.636 -1.629", "H 3.942 -1.558 -2.567", "H -1.807 0.829 -2.655", "H -0.078 2.191 -1.785", "H -3.109 -1.773 -1.428", "H -2.804 -2.892 0.662", "H 1.437 3.629 -1.002", "H -3.867 2.032 0.752", "H 0.127 3.674 0.558", "H -1.696 0.583 3.394", "H -0.935 0.706 4.759", "H -0.716 3.497 1.976", "H -1.267 2.757 0.645", "H -1.030 2.312 3.801", "H 2.079 3.136 0.304"], "saddle 2": ["F -2.071 0.080 1.518", "Si -1.014 0.220 0.109", "Si 0.964 -0.313 1.273", "Si 2.163 -2.087 0.308", "Si 0.711 -3.871 -0.157", "Si -0.862 -3.247 -1.781", "Si 0.236 -2.479 -3.701", "Si 1.444 -0.569 -3.085", "Si 3.155 -1.301 -1.663", "Si 0.066 1.016 -2.000", "Si -2.216 -1.489 -1.003", "O -1.418 1.912 -0.058", "O -2.427 2.587 0.953", "F 1.085 3.805 2.632", "O -1.573 0.691 4.130", "O -1.315 3.047 3.235", "O 0.403 3.953 0.357", "H 0.701 -0.655 2.701", "H 1.848 0.890 1.278", "H 3.213 -2.543 1.266", "H 0.012 -4.283 1.094", "H 1.491 -5.046 -0.640", "H -1.725 -4.421 -2.107", "H -0.772 -2.155 -4.749", "H 1.148 -3.519 -4.255", "H 2.046 0.054 -4.304", "H 4.084 -0.184 -1.330", "H 3.957 -2.372 -2.320", "H -0.962 1.401 -3.015", "H 0.952 2.213 -1.857", "H -2.912 -0.910 -2.190", "H -3.278 -2.073 -0.133", "H 1.140 3.875 -0.271", "H -2.968 1.813 1.210", "H -0.359 3.313 3.113", "H -0.746 0.278 4.431", "H -1.763 0.277 3.261", "H -1.353 2.109 3.679", "H -1.716 2.919 2.297", "H 0.835 3.868 1.612", "H -0.203 3.195 0.161"], "the products' complex": ["F 2.448 0.649 1.616", "Si 0.922 0.808 1.028", "Si 0.017 2.793 1.918", "Si -2.080 3.258 0.962", "Si -1.984 3.092 -1.378", "Si -1.279 0.940 -2.003", "Si -2.699 -0.702 -1.096", "Si -3.133 -0.446 1.202", "Si -3.723 1.765 1.721", "Si -1.221 -1.040 2.424", "Si 0.955 0.710 -1.314", "O 1.434 -2.951 0.535", "O 0.124 -0.529 1.569", "F 3.146 -2.887 -2.842", "O 0.550 -3.401 -2.048", "O 3.832 -2.490 -0.596", "O 4.630 0.071 -0.169", "H -0.082 2.680 3.399", "H 0.969 3.886 1.578", "H -2.461 4.646 1.352", "H -1.038 4.101 -1.931", "H -3.338 3.368 -1.932", "H -1.330 0.815 -3.489", "H -3.996 -0.623 -1.824", "H -2.119 -2.052 -1.344", "H -4.242 -1.362 1.594", "H -5.016 2.111 1.067", "H -3.897 1.892 3.194", "H -1.193 -0.403 3.766", "H -1.085 -2.508 2.573", "H 1.753 1.849 -1.841", "H 1.552 -0.569 -1.770", "H 1.011 -2.156 0.904", "H 5.539 0.133 0.165", "H 0.996 -3.096 -0.339", "H -0.050 -2.707 -2.363", "H 1.414 -3.199 -2.465", "H 4.132 -1.555 -0.446", "H 3.479 -2.686 -1.859", "H 2.989 -2.603 -0.075", "H 4.072 0.398 0.558"]}, "notes_on_the_results": {"doubts": ["For intermediate 1: a further imaginary mode of 105i cm⁻¹ remained, though it was pushed along that mode and relaxed again."]}, "run_times": ["search by a learned potential (OrbMol-v2) plus a model of solvation (41 atoms): 882 s on 32 vCPUs (AMD EPYC).", "convergence of saddles, with the descents to their ends, by B3LYP-D4 in C-PCM water, in PySCF, 5 runs (41 atoms): 1,404 to 7,637 s each on 32 vCPUs (AMD EPYC).", "relaxation of the lowest candidates by B3LYP-D4 in C-PCM water, in PySCF, 5 runs (41 atoms): 87 to 2,184 s each on 32 vCPUs (AMD EPYC, Intel Xeon).", "vibrations by B3LYP-D4 in C-PCM water, in PySCF, 17 runs (26 to 41 atoms): 807 to 1,785 s each on 32 vCPUs (AMD EPYC, Intel Xeon).", "def2-TZVPD single points in PySCF, in four functionals in SMD water, and in ωB97M-V also in C-PCM and a vacuum, 9 runs (41 atoms): 1,081 to 1,889 s each on 16 vCPUs (AMD EPYC, Intel Xeon).", "search by a learned potential (OrbMol-v2) plus a model of solvation, 3 runs (15 to 27 atoms): 38 to 381 s each on 16 vCPUs (AMD EPYC).", "relaxation of the lowest candidates by B3LYP-D4 in C-PCM water, in PySCF, 2 runs (26 to 27 atoms): 113 to 123 s each on 16 vCPUs (AMD EPYC).", "relaxation of the lowest candidates by B3LYP-D4 in C-PCM water, in PySCF, 3 runs (3 to 15 atoms): 17 to 128 s each on 4 vCPUs (AMD EPYC).", "vibrations by B3LYP-D4 in C-PCM water, in PySCF, 3 runs (3 to 15 atoms): 7 to 336 s each on 4 vCPUs (AMD EPYC).", "search by a learned potential (OrbMol-v2) plus a model of solvation, 2 runs (3 to 4 atoms): 10 to 60 s each on 4 vCPUs (AMD EPYC).", "def2-TZVPD single points in PySCF, in four functionals in SMD water, and in ωB97M-V also in C-PCM and a vacuum, 2 runs (26 to 27 atoms): 482 to 487 s each on 8 vCPUs (AMD EPYC, Intel Xeon).", "def2-TZVPD single points in PySCF, in four functionals in SMD water, and in ωB97M-V also in C-PCM and a vacuum, 3 runs (3 to 15 atoms): 18 to 166 s each on 4 vCPUs (AMD EPYC)."]}